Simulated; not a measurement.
{"formula": "PbInIO6", "space_group": "P312", "property": "band gap", "method": {"name": "HSE06, without phonons or spin–orbit coupling, but for the values that name the coupling", "program": "dft", "known_error": "In our tests on 31 oxides and halides of Zn, Cd, Ga, In, Ge, Sn or Sb, HSE06's gap was nearly always narrower than the measured one, by 0.55 eV on average."}, "notes": ["HSE06's band edges were sought on its k-mesh, at points where the ground state's bands lie at or near their edges, and where its own levels pointed to a narrower gap. So a place that symmetry doesn't fix is usually taken from those bands, and is only rough.", "The change that spin–orbit coupling makes to the gap is from HSE06 made self-consistent with it.", "In our tests on five halides of Tl or Pb, HSE06's gap with the coupling was 0.4 to 1.0 eV narrower than the measured one.", "Coordinates of k are in the reciprocal axes of the conventional cell."], "structure": {"cell": {"a": 5.431, "c": 5.272}, "sites": [["Pb", "1a", 0, 0, 0], ["In", "1d", "1/3", "2/3", 0.5], ["I", "1f", "2/3", "1/3", 0.5], ["O", "6l", 0.3918, 0.0369, 0.7055]], "relaxed_in": "r²SCAN", "starting_structure": "a calculated one from the Alexandria database"}, "values": {"band_gap_eV": 3.06, "gap_type": "indirect", "valence_top_at": "near k = (0.66, −0.33, 0.15)", "conduction_bottom_at": "A", "least_direct_gap_eV": 3.42, "least_direct_gap_at": "near k = (0.66, −0.33, 0.19)", "band_gap_with_spin_orbit_eV": 2.93, "least_direct_gap_with_spin_orbit_eV": 3.1}, "ground_state": {"method": "r²SCAN", "program": "dft", "energy_above_hull_meV_per_atom": 0, "band_gap_eV": 2.27, "band_gap_with_spin_orbit_eV": 2.16, "magnetic_order": "none"}, "run_times": {"this_property": ["HSE06 single point with band energies, 2 runs (9 atoms): 14 s (36 k-points, bands at 3 k-points) and 19 s (81 k-points, bands at 6 k-points) on 16 vCPUs (Intel Xeon).", "HSE06+SOC single point with band energies (9 atoms, 36 k-points, bands at 3 k-points): 64 s on 16 vCPUs (AMD EPYC).", "Together these used 26 vCPU-minutes."]}}